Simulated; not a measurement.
{"formula": "In2GaSn", "space_group": "P4/mmm", "property": "relaxed structure and formation energy", "method": {"name": "r²SCAN", "program": "dft", "known_error": "On alloys and other crystals with few anions or none in our tests, it missed measured formation enthalpies by 0.05 eV per atom and volumes by 1.5% on average. Its competing phases and elements may have used any of our builds. Put on one zero, their energies agreed within 0.13 meV per atom in nine of ten, but about one magnetic run in fifty ended in another state."}, "notes": ["DFT took every step of the relaxation. No distortion of lower symmetry was looked for, except any that an order of spins or orbitals brings, so the crystal may be unstable against one.", "The values with spin–orbit coupling rest on a further run, with no atom moved. All the others leave it out.", "The hull is built from a list of measured and predicted phases of these elements, in the same method. Most of those were relaxed by a learned potential and then loosely by DFT, which in a few left the potential's cell as it was.", "The states at the Fermi level are averaged over about 0.1 eV.", "The formation energy is relative to tetragonal In, α-Ga and grey Sn.", "Our list of phases has no other structure of this formula, so none was compared.", "r²SCAN puts grey tin, the reference for Sn, about 0.1 eV per atom too far below white tin, the metal (against the real difference in Mehl et al., arXiv:2010.07168). So a metal's formation energy can be about 0.1 eV too high for each Sn atom, as our fit to measured intermetallics also finds, with a wide scatter. That changes its energy above the hull only where elemental Sn is a competing phase."], "caution": "Some of these results are doubtful; see the notes after them.", "values": {"formation_energy_eV_per_atom": 0.12, "energy_above_hull_meV_per_atom": 120, "cohesive_energy_eV_per_atom": 2.6, "band_gap_eV": 0.0, "states_at_fermi_level_per_eV_per_atom": 0.45, "unenhanced_sommerfeld_coefficient_mJ_per_K2_per_mol_of_atoms": 1.06, "density_g_per_cm3": 7.03, "volume_Å3_per_atom": 24.67, "magnetic_order": "none", "formation_energy_with_spin_orbit_eV_per_atom": 0.121, "band_gap_with_spin_orbit_eV": 0.0, "states_at_fermi_level_with_spin_orbit_per_eV_per_atom": 0.45, "dimensions_of_bonding": 3, "is_polar": false, "nearest_neighbours_Å": {"Ga–Sn": 3.09, "In–In": 3.09}, "neighbours": {"In": "4 In at 3.09 Å, 4 Ga at 3.39 Å and 4 Sn at 3.39 Å [cuboctahedron]", "Ga": "4 Sn at 3.09 Å and 8 In at 3.39 Å [cuboctahedron]", "Sn": "4 Ga at 3.09 Å and 8 In at 3.39 Å [cuboctahedron]"}, "lowest_mixture_of_other_formulas": [{"formula": "In", "share_of_atoms": 0.5}, {"formula": "Ga", "share_of_atoms": 0.25}, {"formula": "Sn", "share_of_atoms": 0.25}], "energy_above_that_mixture_meV_per_atom": 120}, "structure": {"cell": {"a": 4.364, "c": 5.183}, "sites": [["In", "2e", 0, 0.5, 0.5], ["Ga", "1a", 0, 0, 0], ["Sn", "1c", 0.5, 0.5, 0]], "relaxed_in": "r²SCAN", "before_relaxation": {"source": "a calculated one from the Alexandria database", "space_group": "P4/mmm", "cell": {"a": 4.952, "c": 4.173}, "sites": [["In", "2e", 0, 0.5, 0.5], ["Ga", "1a", 0, 0, 0], ["Sn", "1c", 0.5, 0.5, 0]]}}, "notes_on_the_results": {"notes": ["The crystal's relaxation moved far from the starting structure.", "Started from a learned potential's guess instead, DFT relaxes the crystal into another form, which isn't clearly lower.", "No lower state came from starting with parallel or opposed spins."]}, "run_times": {"relaxation_and_ground_state": ["The learned potential PET-MAD, first guess at the structure, which DFT may not use (4 atoms): 11 s on 4 vCPUs (AMD EPYC).", "r²SCAN single point, 22 runs: from 5 s (4 atoms, 320 k-points, light settings) to 14 s (8 atoms, 200 k-points, spin-polarised, light settings) on 4 vCPUs (AMD EPYC), summing to 3.3 min.", "r²SCAN relaxation, 4 runs (4 atoms): from 13 s (150 k-points, 11 steps) to 22 s (360 k-points, 13 steps) on 4 vCPUs (AMD EPYC), summing to 67 s.", "r²SCAN relaxation, 2 runs (4 atoms): 17 s (2,178 k-points, 9 steps) and 22 s (2,000 k-points, 8 steps) on 16 vCPUs (AMD EPYC).", "r²SCAN single point with band energies (4 atoms, 490 k-points, bands at 205 k-points): 9 s on 4 vCPUs (AMD EPYC).", "r²SCAN single point with density of states (4 atoms, 1,372 k-points): 21 s on 4 vCPUs (AMD EPYC).", "r²SCAN+SOC single point with density of states (4 atoms, 1,372 k-points): 14 s on 16 vCPUs (AMD EPYC).", "Together these used 35 vCPU-minutes."]}}